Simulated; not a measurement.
{"formula": "Mg3ZrNi4", "space_group": "P4/mmm", "property": "electric field gradients and quadrupole couplings", "method": {"name": "r²SCAN", "program": "our DFT code", "known_error": "In our tests on 74 crystals, none a known magnet or with a U, 83 quadrupole couplings lay typically 10% from the measured ones, but small ones can be far off, and in four salts with nearly degenerate d orbitals Fe's Mössbauer splittings were mostly 1.6 to 3 times too large."}, "notes": ["The gradients are for atoms at rest. Vzz is the tensor's principal value of largest size. A coupling is the size of eQVzz/h, for the isotope's tabulated quadrupole moment Q (Stone, IAEA, INDC(NDS)-0833, 2021). A site's number counts its element's sites in the structure's order.", "The gradients are those of the magnetic state, whose order, uneven filling of the orbitals or slight distortion can give a site a gradient or an asymmetry that the structure's symmetry forbids. Where it makes a site's atoms differ, the largest is given. An NQR line leaves out the hyperfine field of that order, which would split it."], "caution": "Some of these results are doubtful; see the notes after them.", "structure": {"cell": {"a": 3.113, "c": 12.105}, "sites": [["Mg", "1a", 0, 0, 0], ["Mg", "2g", 0, 0, 0.2429], ["Zr", "1b", 0, 0, 0.5], ["Ni", "2h", 0.5, 0.5, 0.1208], ["Ni", "2h", 0.5, 0.5, 0.3752]], "relaxed_in": "r²SCAN", "starting_structure": "a guess, made by putting other elements into a known structure and scaling its cell"}, "values": {"sites": {"Mg1": {"Vzz_1e21_V_per_m2": -0.03}, "Mg2": {"Vzz_1e21_V_per_m2": -0.25, "asymmetry": 0.0, "Vzz_axis": "along c (towards a neighbouring Mg)", "isotope": "25Mg", "quadrupole_coupling_size_MHz": 1.2, "highest_NQR_line_MHz": 0.361}, "Zr": {"Vzz_1e21_V_per_m2": 0.47, "asymmetry": 0.0, "isotope": "91Zr", "quadrupole_coupling_size_MHz": 2.0, "highest_NQR_line_MHz": 0.6}, "Ni1": {"Vzz_1e21_V_per_m2": -0.98, "asymmetry": 0.0, "isotope": "61Ni", "quadrupole_coupling_size_MHz": 3.82, "highest_NQR_line_MHz": 1.91}, "Ni2": {"Vzz_1e21_V_per_m2": -1.0, "asymmetry": 0.0, "isotope": "61Ni", "quadrupole_coupling_size_MHz": 3.92, "highest_NQR_line_MHz": 1.96}}}, "ground_state": {"method": "r²SCAN", "program": "our DFT code", "energy_above_hull_meV_per_atom": 130, "magnetic_order": "antiferromagnetic", "kind_of_order_is_decided_in_this_method": false}, "notes_on_the_results": {"notes": ["The gradient at Ni1 and Ni2 is less sure than the known error says. In our repeats of gradients over 0.3 × 10²¹ V/m² that passed our other checks, our DFT code's and VASP's sizes differed by over a quarter at 17 of 48 sites of Ni and 12 of 44 of Ir, against 4% of all others.", "At Zr, Ni1 and Ni2, a coarser mesh of k-points may change the gradient by up to a quarter, or by 0.04 × 10²¹ V/m² where it is small.", "At Mg1 the asymmetry comes out as 0.00, with Vzz along c (towards a neighbouring Mg), and 25Mg's coupling and highest NQR line as 0.137 and 0.041 MHz. Only Vzz is given as a value, and it shows only that the gradient is near zero, since in a metal so small a one may be mostly the k-mesh's noise.", "The remaining notes are on the crystal's structure and ground state.", "The crystal's relaxation moved far from the starting structure.", "The magnetic order is undecided, since the lowest states are too close to rank with confidence. DFT often gives a metal weak moments that the real one lacks, so this one's may not be real."]}, "run_times": {"this_property": ["Our DFT code, r²SCAN single point with electric field gradients, 2 runs (16 atoms, spin-polarised): 30 s (484 k-points) and 65 s (800 k-points) on 16 vCPUs (AMD EPYC)."]}}